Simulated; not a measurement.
{"property": "formation energy and charge levels of a defect in a 2D semiconductor or insulator", "host": "monolayer WS₂ (2H) under 2% biaxial compression", "formula": "WS2", "defect": "Si on a site of S", "symbol": "Si_S", "series": ["Atoms on a site of S, in monolayer WS₂ under 2% biaxial compression, with what is put in changing", "Si_S in monolayer WS₂, with the biaxial strain changing"], "method": "Plane-wave PAW DFT in our DFT code, on a free-standing monolayer that repeats only in its plane, with no symmetry and no vibrations. r²SCAN+rVV10 made 80 rough relaxations in a cell of 48 sites at one k-point, from different sites, remade bonds, random moves and net spins, and from the lowest neutral shapes among 120 relaxations in a learned potential. The search had no starts from the learned potential PET-MAD. In 3,051 other cases its starts gave a neutral form over 0.1 eV (4% of a typical gap) below the other first starts' in 1.0%, and such a form of another defect in 2.4%. That test covered only neutral states. r²SCAN+rVV10 relaxed the lowest few at each charge in the main cell of 108 sites at Γ, and HSE06, which has no dispersion here, relaxed the lowest few of those, and each charge's shape at the next. r²SCAN+rVV10 also tried HSE06's lowest. rev-vdW-DF2 relaxed only r²SCAN+rVV10's lowest, or failing that HSE06's. Each of these three functionals has its own lattice, which is strained and held. Forces were brought under 0.025 eV/Å. The charges from −2 to +2 were tried. The screened hybrid is a single point on HSE06's structure. It is r²SCAN with a share of exact exchange that follows the sheet's calculated screening, from 7% at short range to 100% at long range. Spin–orbit coupling is only in the values that name it, which are single points with any moment along the normal. Each listed charge's lowest state in the main cell was tested by our DFT code's search for lower electronic states. A charged cell is corrected to a lone defect by our own form of the dielectric-slab correction (after Komsa and others, Phys. Rev. X 4, 031044), with r²SCAN+rVV10's static polarisabilities and the far atoms' potentials.", "lab_check_and_known_error": "This kind missed its lab check for levels, sites and ionisation energies, and passed it for the type of doping. The levels were measured by tunnelling in Mo and W dichalcogenides on substrates, while these sheets are free, and are themselves uncertain by 0.1 to 0.35 eV. With spin–orbit shifts added, HSE06's one-electron levels missed 21 measured depths by 0.30 eV on average (14% of the gap, against a mark of 10%), mostly by being shallower, and ordered 87% of clearly different pairs rightly. Its charge transition levels missed 12 by 0.29 eV (15%), the screened hybrid's by 0.27 (14%), and both ordered only 55% rightly. HSE06 had the measured type of doping in 24 of 26 cases, and the site, shape or spin in 10 of 14, some of them measured on thicker crystals, and two hosts' ionisation energies missed by 3% on average. Before doubtful measurements were set aside those were 25 of 29, 10 of 15 and, for three hosts, 6%. No formation energy was checked against a measurement. In r²SCAN+rVV10, and mostly in Mo and W dichalcogenides, a cell about twice as large moved formation energies and levels by 0.02 eV on average (under 1% of the mean energy or gap), though a shallow carrier's can move by 0.2. In that functional VASP repeated 49 formation energies to 0.02 eV on average (0.7% of their mean size), and 99 levels to under 0.01 eV (0.3% of the gap). In 59 cases from across this kind, a search with three times the starts found an HSE06 state that was over 0.1 eV lower (4% of a typical gap) at 10 of 195 charges, by up to 0.85 eV, though at none in a Mo or W dichalcogenide.", "definitions": "A defect counts as named while its guests stay near their sites and no other atom leaves its own by most of a bond. Other defects of the same atoms, such as swaps, weren't searched in full. Charge transition levels are thermodynamic, between the lowest shapes and spins found at each charge, and include the weakly screened energy of charging a sheet in vacuum. Of the band gaps, only the screened hybrid's and G₀W₀'s have that energy too, so a level just beyond another method's edge (a negative depth) can be inside a free sheet's gap. The screened hybrid's depths can be a few tenths of an eV too large, as its gap is mostly wider than G₀W₀'s and lacks spin–orbit coupling. A substrate or a dielectric would narrow the gap, and make donors and acceptors shallower. A carrier spreads over the cell if its mean weight on the outer half of the atoms is over 60% of that on all. A charge that is only such a carrier isn't counted, and a method that doesn't hold a charge has no value for its levels. A defect that is positive at mid-gap acts as a donor, and one that is negative as an acceptor, while a neutral one may still be a deep trap. There two charges are given where a level lies within 0.1 eV, and a neutral defect's spread carrier counts as given up. The screening length is 2π times the in-plane polarisability. One-electron levels are Kohn–Sham eigenvalues above that method's valence band, aligned by the far atoms with no charge correction. They're among the ten bands on either side of the last filled one, less those that spread over the cell. Without spin or spin–orbit coupling each holds two electrons. HSE06's solid reservoirs have r²SCAN+rVV10's cells, which are scaled to its own minimum unless they hold layers, chains or molecules. In a limit that is rich in one of the host's elements, the monolayer sets the other's, and no further compound is considered. A method in which the monolayer is unstable against its elements has no such limits. Heights count from the bent sheet, and nearest atoms are in Å from the defect's middle, with z along the normal. Moments are Hirshfeld's. A small v is a vacancy.", "notes": ["In r²SCAN+rVV10 the level to the charge +2 lies well inside the valence band, and isn't listed.", "In HSE06 the charge +1 is stable over less than 0.15 eV, which is within the method's error."], "host_values": {"lattice_constants_Å": {"HSE06": [3.096], "r²SCAN+rVV10": [3.107], "rev-vdW-DF2": [3.11]}, "bonds_in_HSE06_Å": {"W–S": [2.39]}, "band_gap_eV": {"HSE06": 2.55, "screened hybrid": 3.12, "r²SCAN+rVV10": 2.11, "rev-vdW-DF2": 1.87, "r²SCAN+rVV10 with spin–orbit coupling": 1.76}, "valence_band_from_the_vacuum_eV": {"HSE06": -6.03, "screened hybrid": -6.36, "r²SCAN+rVV10": -5.87, "rev-vdW-DF2": -5.84, "r²SCAN+rVV10 with spin–orbit coupling": -5.65}, "static_screening_length_in_r²SCAN+rVV10_Å": 36.9, "formation_energy_eV_per_formula_unit": {"HSE06": -2.7, "r²SCAN+rVV10": -2.5, "rev-vdW-DF2": -2.45}}, "formation_energy_when_neutral_eV": {"from diamond-structure Si and α-S": {"HSE06": 4.15, "r²SCAN+rVV10": 4.18, "rev-vdW-DF2": 3.89}, "on the two limits": "They are lower bounds, since a guest's own compounds with the host's elements may form first, which can raise them by several eV.", "W-rich, with Si from diamond-structure Si": {"HSE06": 2.8, "r²SCAN+rVV10": 2.93, "rev-vdW-DF2": 2.66}, "S-rich, with Si from diamond-structure Si": {"HSE06": 4.15, "r²SCAN+rVV10": 4.18, "rev-vdW-DF2": 3.89}}, "charge_with_the_Fermi_level_at_mid_gap": {"HSE06": "-1", "screened hybrid": "-1", "r²SCAN+rVV10": "-1", "rev-vdW-DF2": "0 or -1"}, "charges_stable_within_the_gap": {"HSE06": [1, 0, -1], "screened hybrid": [1, 0, -1, -2]}, "charge_transition_levels": [{"transition": "(+1/0)", "from_the_vacuum_eV": {"HSE06": -5.96, "screened hybrid": -5.99, "r²SCAN+rVV10": -5.98, "rev-vdW-DF2": -5.93, "r²SCAN+rVV10 with spin–orbit coupling": -5.96}, "above_the_valence_band_eV": {"HSE06": 0.08, "screened hybrid": 0.37, "r²SCAN+rVV10": -0.12, "rev-vdW-DF2": -0.08, "r²SCAN+rVV10 with spin–orbit coupling": -0.31}, "below_the_conduction_band_eV": {"HSE06": 2.47, "screened hybrid": 2.76, "r²SCAN+rVV10": 2.23, "rev-vdW-DF2": 1.96, "r²SCAN+rVV10 with spin–orbit coupling": 2.07}}, {"transition": "(0/-1)", "from_the_vacuum_eV": {"HSE06": -4.99, "screened hybrid": -5.03, "r²SCAN+rVV10": -5.04, "rev-vdW-DF2": -4.94, "r²SCAN+rVV10 with spin–orbit coupling": -5.01}, "above_the_valence_band_eV": {"HSE06": 1.05, "screened hybrid": 1.33, "r²SCAN+rVV10": 0.82, "rev-vdW-DF2": 0.91, "r²SCAN+rVV10 with spin–orbit coupling": 0.64}, "below_the_conduction_band_eV": {"HSE06": 1.51, "screened hybrid": 1.8, "r²SCAN+rVV10": 1.29, "rev-vdW-DF2": 0.97, "r²SCAN+rVV10 with spin–orbit coupling": 1.12}}, {"transition": "(-1/-2)", "from_the_vacuum_eV": {"HSE06": -3.44, "screened hybrid": -3.43, "r²SCAN+rVV10": -3.46, "rev-vdW-DF2": -3.68, "r²SCAN+rVV10 with spin–orbit coupling": -3.47}, "above_the_valence_band_eV": {"HSE06": 2.6, "screened hybrid": 2.92, "r²SCAN+rVV10": 2.4, "rev-vdW-DF2": 2.17, "r²SCAN+rVV10 with spin–orbit coupling": 2.18}, "below_the_conduction_band_eV": {"HSE06": -0.05, "screened hybrid": 0.2, "r²SCAN+rVV10": -0.3, "rev-vdW-DF2": -0.29, "r²SCAN+rVV10 with spin–orbit coupling": -0.42}}], "agreement_of_the_methods": "HSE06, r²SCAN+rVV10 and rev-vdW-DF2 agree on the sign of the formation energy from the elements, and span 0.29 eV, or 7% of the largest. HSE06, screened hybrid, r²SCAN+rVV10 and rev-vdW-DF2 agree on its charge at mid-gap, though a level lies close to there. From the vacuum, the 4 functionals' (+1/0) levels span 0.06 eV, or 2% of HSE06's gap. From the vacuum, the 4 functionals' (0/-1) levels span 0.10 eV, or 4% of HSE06's gap. From the vacuum, the 4 functionals' (-1/-2) levels span 0.25 eV, or 10% of HSE06's gap.", "states": [{"charge": 1, "method": "HSE06", "net_spin_μB": 1, "structure": "One Si lies 0.55 Å outwards and 0.44 Å sideways from a site of S, with 3 W at 2.71 (×2) and 3.06 Å.", "largest_moments_μB": ["W 0.28", "W 0.24", "Si 0.17"], "Bader_charges_e": ["Si +0.39"], "one_electron_levels_in_the_gap_eV": {"HSE06": ["0.08: up, filled, 58% on W, 31% on S, 11% on Si", "0.97: up, empty, 51% on W, 31% on S, 18% on Si", "2.27: up, empty, 47% on W, 44% on S, 10% on Si", "0.97: down, empty, 52% on W, 30% on S, 18% on Si", "1.04: down, empty, 51% on W, 31% on S, 18% on Si", "2.30: down, empty, 47% on W, 44% on S, 10% on Si"], "r²SCAN+rVV10 with spin–orbit coupling": ["0.40: empty", "0.44: empty", "0.48: empty", "1.59 (×2): empty"]}, "charge_correction_eV": 0.81, "nearest_atoms": ["Si 0.00 0.00 2.06", "W -0.01 -2.15 -0.12", "W 1.52 0.40 -0.15", "W -1.55 0.42 -0.14", "S 1.49 2.14 1.53", "S -1.53 2.16 1.53", "S -1.52 -3.03 1.51", "S 1.50 -3.03 1.51", "S -3.06 -0.44 1.51", "S 3.04 -0.45 1.50", "S -0.02 -0.43 -1.74"], "next_states_found": [{"higher_by_eV": {"HSE06": 0.25}, "net_spin_μB": 3, "structure": "One Si lies 0.18 Å outwards from a site of S, with 3 W at 2.52 Å."}, {"higher_by_eV": {"HSE06": 0.34}, "net_spin_μB": 1, "structure": "One Si lies 0.16 Å outwards and 0.09 Å sideways from a site of S, with 3 W at 2.44 and 2.55 (×2) Å."}]}, {"charge": 0, "method": "HSE06", "net_spin_μB": 2, "structure": "One Si lies 0.43 Å outwards from a site of S, with 3 W at 2.70 Å.", "largest_moments_μB": ["Si 0.39", "W 0.32", "W 0.32", "W 0.32"], "Bader_charges_e": ["Si +0.18"], "one_electron_levels_in_the_gap_eV": {"HSE06": ["0.16 (×2): up, filled, 56% on W, 31% on S, 14% on Si", "1.20 (×2): down, empty, 50% on W, 29% on S, 21% on Si"], "r²SCAN+rVV10 with spin–orbit coupling": ["0.58: empty", "0.63: empty"]}, "nearest_atoms": ["Si 0.00 0.00 1.96", "W -1.52 0.88 -0.10", "W 0.00 -1.75 -0.10", "W 1.51 0.88 -0.10", "S -1.52 2.63 1.53", "S 1.52 -2.63 1.53", "S 3.03 0.00 1.53", "S 1.52 2.63 1.53", "S -3.04 0.00 1.53", "S -1.52 -2.63 1.53", "S 0.00 0.00 -1.69"], "next_states_found": [{"higher_by_eV": {"HSE06": 0.07}, "net_spin_μB": 2, "structure": "One Si lies 0.10 Å outwards and 0.08 Å sideways from a site of S, with 3 W at 2.44, 2.48 and 2.53 Å."}, {"higher_by_eV": {"HSE06": 0.1}, "net_spin_μB": 0, "structure": "One Si lies 0.43 Å outwards from a site of S, with 3 W at 2.68 (×2) and 2.72 Å. Its moments are opposed (a broken-symmetry state), so this isn't a true gap between multiplets."}]}, {"charge": -1, "method": "HSE06", "net_spin_μB": 1, "structure": "One Si lies on a site of S, with 3 W at 2.44 Å.", "largest_moments_μB": ["Si 0.63", "W 0.05", "W 0.05", "W 0.05"], "Bader_charges_e": ["Si +0.26"], "one_electron_levels_in_the_gap_eV": {"HSE06": ["0.27 (×2): up, filled, 59% on W, 29% on S, 12% on Si", "0.34 (×2): down, filled, 57% on W, 29% on S, 14% on Si", "1.82: down, empty, 50% on Si, 27% on W, 22% on S"], "r²SCAN+rVV10 with spin–orbit coupling": ["0.03: filled", "0.11: filled", "0.22: filled", "0.27: filled", "1.27: empty"]}, "charge_correction_eV": 0.81, "nearest_atoms": ["Si 0.00 0.00 1.61", "W 0.00 -1.82 -0.03", "W -1.57 0.91 -0.03", "W 1.57 0.91 -0.03", "S -1.54 2.68 1.57", "S 1.55 -2.67 1.57", "S 3.09 0.00 1.57", "S 1.54 2.68 1.57", "S -3.09 0.00 1.57", "S -1.55 -2.67 1.57", "S 0.00 0.00 -1.57"], "next_states_found": [{"higher_by_eV": {"HSE06": 0.25}, "net_spin_μB": 1, "structure": "One Si lies 0.33 Å outwards and 0.07 Å sideways from a site of S, with 3 W at 2.59, 2.62 and 2.64 Å."}]}, {"charge": -2, "method": "HSE06", "net_spin_μB": 0, "structure": "One Si lies 0.24 Å outwards from a site of S, with 3 W at 2.55 Å.", "Bader_charges_e": ["Si +0.11"], "one_electron_levels_in_the_gap_eV": {"HSE06": ["0.86 (×2): filled, 51% on W, 29% on S, 19% on Si", "0.92: filled, 55% on Si, 27% on W, 18% on S"], "r²SCAN+rVV10 with spin–orbit coupling": ["0.66 (×4): filled", "0.74 (×2): filled"]}, "charge_correction_eV": 3.37, "nearest_atoms": ["Si 0.00 0.00 1.79", "W 0.00 -1.77 -0.04", "W -1.54 0.89 -0.04", "W 1.54 0.89 -0.04", "S -1.53 2.65 1.56", "S 1.53 -2.65 1.56", "S 3.06 0.00 1.56", "S 1.53 2.65 1.56", "S -3.06 0.00 1.56", "S -1.53 -2.65 1.56", "S 0.00 0.00 -1.62"]}], "lowest_neutral_shapes_of_the_search": [{"method": "r²SCAN+rVV10, roughly, in the small cell", "above_the_lowest_eV": 0.0, "net_spin_μB": 2, "structure": "One Si lies 0.44 Å outwards from a site of S, with 3 W at 2.69 (×2) and 2.71 Å."}, {"method": "r²SCAN+rVV10, roughly, in the small cell", "above_the_lowest_eV": 0.0, "net_spin_μB": 2, "structure": "One Si lies 0.11 Å outwards and 0.06 Å sideways from a site of S, with 3 W at 2.45, 2.48 and 2.52 Å."}], "run_times": ["r²SCAN+rVV10 single point in our DFT code (48 atoms): 15 s on 4 vCPUs (AMD EPYC).", "r²SCAN+rVV10 rough relaxations of the search, up to eight in turn, in our DFT code, 18 runs (48 atoms): 49 to 888 s each on 4 vCPUs (AMD EPYC 9755).", "relaxations with a learned potential, and not DFT (48 atoms): 6 s on one shared H100.", "r²SCAN+rVV10 single point in our DFT code, 6 runs (108 atoms): 37 to 132 s each on 16 vCPUs (AMD EPYC 9755, Intel Xeon, Intel Xeon 6975P-C).", "r²SCAN+rVV10 relaxation in our DFT code, 12 runs (108 atoms): 50 to 400 s each on 16 vCPUs (AMD EPYC 9755, Intel Xeon 6975P-C).", "HSE06 single point in our DFT code (108 atoms): 9 s on one H200.", "HSE06 relaxation in our DFT code, 15 runs (108 atoms): 12 to 35 s each on one H100.", "HSE06 search for a lower electronic state in our DFT code, 5 runs (108 atoms): 32 to 47 s each on one H100.", "r²SCAN+rVV10 search for a lower electronic state in our DFT code, 6 runs (108 atoms): 219 to 958 s each on 16 vCPUs (AMD EPYC 9755, Intel Xeon 6975P-C).", "screened hybrid single point in our DFT code (108 atoms): 482 s on 16 vCPUs (AMD EPYC).", "screened hybrid single point with a search for a lower electronic state in our DFT code, 4 runs (108 atoms): 35 to 77 s each on one H100.", "rev-vdW-DF2 single point in our DFT code (108 atoms): 51 s on 16 vCPUs (AMD EPYC 9755).", "rev-vdW-DF2 relaxation with a search for a lower electronic state in our DFT code, 4 runs (108 atoms): 82 to 356 s each on 16 vCPUs (AMD EPYC 9755).", "r²SCAN+rVV10 spin–orbit single point in our DFT code (108 atoms): 10 s on one H100.", "r²SCAN+rVV10 spin–orbit single point with a search for a lower electronic state in our DFT code, 4 runs (108 atoms): 15 to 34 s each on one H100."]}